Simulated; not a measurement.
{"formula": "SrCaMnS3", "space_group": "Pnma", "property": "relaxed structure and formation energy", "method": {"name": "r²SCAN", "program": "dft", "known_error": "On compounds other than oxides and halides in our tests, it missed measured formation enthalpies by 0.06 eV per atom and volumes by 1.6% on average. Its competing phases and elements may have used any of our builds. Put on one zero, their energies agreed within 0.13 meV per atom in nine of ten, but about one magnetic run in fifty ended in another state."}, "notes": ["The hull is built from a list of measured and predicted phases of these elements, in the same method. Most of those were relaxed by a learned potential and then loosely by DFT, which in a few left the potential's cell as it was.", "In our tests the cohesive energies of 22 transition metals missed by 0.4 eV per atom on average, and a compound carries its elements' errors in proportion.", "A label such as S1 counts that element's sites, in the structure's order.", "Our list of phases has no other structure of this formula, so none was compared.", "Its gap is called direct or indirect in the zone of the magnetic cell, which is twice as large as the crystal's primitive cell and folds its bands.", "r²SCAN can choose the wrong magnetic order, or give one to a crystal that really has none."], "caution": "Some of these results are doubtful; see the notes after them.", "values": {"formation_energy_eV_per_atom": -1.953, "energy_above_hull_meV_per_atom": 63, "cohesive_energy_eV_per_atom": 4.61, "band_gap_eV": 2.24, "gap_is_direct": true, "least_direct_gap_eV": 2.24, "density_g_per_cm3": 3.39, "volume_Å3_per_atom": 22.75, "magnetic_order": "antiferromagnetic", "kind_of_order_is_decided_in_this_method": true, "net_moment_μB_per_formula_unit": 0.0, "dimensions_of_bonding": 3, "is_polar": false, "nearest_neighbours_Å": {"Mn–S": 2.38, "Ca–S": 2.8, "Sr–S": 3.01}, "neighbours": {"Sr": "7 S at 3.01 to 3.13 Å", "Ca": "7 S at 2.80 to 3.36 Å", "Mn": "4 S (1 at 2.38, 2 at 2.39 and 1 at 2.41 Å) [MnS₄ tetrahedron, angles 102 to 116°]", "S1": "2 Mn at 2.39 Å (116° apart), 3 Ca (2 at 2.99 and 1 at 3.36 Å) and 1 Sr at 3.08 Å", "S2": "1 Mn at 2.41 Å, 1 Ca at 2.90 Å and 4 Sr (2 at 3.01 and 2 at 3.03 Å)", "S3": "1 Mn at 2.38 Å, 3 Ca (2 at 2.80 and 1 at 3.10 Å) and 2 Sr at 3.13 Å"}, "shortest_distances_of_other_pairs_Å": {"Ca–Mn": 3.46, "Sr–Mn": 3.54}, "lowest_mixture_of_other_formulas": [{"formula": "CaS", "space_group": "Fm-3m", "share_of_atoms": 0.333, "formation_energy_eV_per_atom": -2.461, "structure_is_from": "the Materials Project"}, {"formula": "MnS", "space_group": "F-43m", "share_of_atoms": 0.333, "formation_energy_eV_per_atom": -1.12, "structure_is_from": "the Materials Project"}, {"formula": "SrS", "space_group": "Fm-3m", "share_of_atoms": 0.333, "formation_energy_eV_per_atom": -2.464, "structure_is_from": "the Materials Project"}], "energy_above_that_mixture_meV_per_atom": 63}, "structure": {"cell": {"a": 8.466, "b": 4.063, "c": 15.875}, "sites": [["Sr", "4c", 0.0884, 0.25, 0.2125], ["Ca", "4c", 0.2311, 0.25, 0.9547], ["Mn", "4c", 0.1104, 0.25, 0.6263], ["S", "4c", 0.0272, 0.25, 0.4039], ["S", "4c", 0.1732, 0.25, 0.7747], ["S", "4c", 0.3668, 0.25, 0.5645]], "relaxed_in": "r²SCAN", "before_relaxation": {"source": "a calculated one from the Open Quantum Materials Database", "space_group": "Pnma", "cell": {"a": 8.441, "b": 4.097, "c": 15.785}, "sites": [["Sr", "4c", 0.0786, 0.25, 0.2118], ["Ca", "4c", 0.2451, 0.25, 0.959], ["Mn", "4c", 0.12, 0.25, 0.6301], ["S", "4c", 0.0169, 0.25, 0.4046], ["S", "4c", 0.1835, 0.25, 0.7773], ["S", "4c", 0.3703, 0.25, 0.5643]]}}, "notes_on_the_results": {"notes": ["DFT reaches this structure both by itself and after a learned potential has taken the relaxation's first steps. No distortion of lower symmetry was looked for, except any that an order of spins or orbitals brings, so the crystal may be unstable against one.", "Through its 7 S, Sr shares faces with 2 Sr, edges with 2 Sr, 5 Ca and 4 Mn, and corners with 4 Sr and 3 Ca. Through its 7 S, Ca shares edges with 5 Sr, 6 Ca and 3 Mn, and corners with 3 Sr and 4 Mn. Through its 4 S, Mn shares edges with 4 Sr and 3 Ca, and corners with 4 Ca and 2 Mn (Mn–S–Mn 116°).", "The formation energy is relative to fcc Sr (ferromagnetic in r²SCAN, unlike the real metal; the moments lower that metal by about 8 meV per Sr atom), fcc Ca, antiferromagnetic δ-Mn (lower in r²SCAN than its usual form) and orthorhombic S₈.", "The MnS in the mixture lies 45 meV per atom below its usual form, which is in space group Fm-3m (COD 9008675).", "Without a U, the gap in r²SCAN of a compound with moments on an open d shell can be several times too narrow."]}, "run_times": {"relaxation_and_ground_state": ["The learned potential PET-OMat, first guess at the structure, which DFT may not use (24 atoms): 8 s on 4 vCPUs (Intel Xeon).", "r²SCAN single point, 9 runs (24 atoms, spin-polarised): from 26 s (12 k-points, light settings) to 38 s (24 k-points, light settings) on 4 vCPUs (Intel Xeon), summing to 4.9 min.", "r²SCAN single point, 8 runs (spin-polarised): from 11 s (48 atoms, 6 k-points, light settings) to 36 s (48 atoms, 48 k-points) on 16 vCPUs, summing to 2.8 min.", "r²SCAN relaxation, 3 runs (spin-polarised): from 22 s (24 atoms, 16 k-points, 9 steps) to 36 s (48 atoms, 8 k-points, 7 steps) on 16 vCPUs, summing to 84 s.", "r²SCAN single point with band energies, 2 runs (48 atoms, 48 k-points, spin-polarised): 1.9 min (bands at 20 k-points) and 3.5 min (bands at 34 k-points) on 16 vCPUs (Intel Xeon).", "Together these used 2.9 vCPU-hours."]}}